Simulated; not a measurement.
{"formula": "C10H14O2", "space_group": "P2_1", "property": "orbital make-up of the electronic states", "method": {"name": "r²SCAN+rVV10, with Löwdin's projections of the states", "program": "our DFT code", "known_error": "In our tests on 61 crystals, our DFT code and VASP agreed within 0.05 eV on a centre and 1 point on a share nine times in ten, but another choice of orbitals often changes a share by 10 to 60% of itself, and typically moves a centre by 0.1 eV, or by 0.3 for an early metal's d and 0.7 for a metal's p."}, "notes": ["Our DFT code projects the states on free atoms' orbitals, made orthogonal by Löwdin's method, and our own script averages over energy, so counts and shares are approximate.", "A shell's centre is the mean energy of the middle 80% of its filled states, over all its element's atoms, and its marks are the means around their 10% and 90% points. Its count includes its share of the bonds, so a formally empty shell has one too.", "Energies are from the valence-band top, and states are counted down to −12 eV. A shell may have gaps between its marks, so its centre is a mean and needn't be a level. Weight in a distant band can pull a mark far out, and the centre too.", "The shares of the highest filled and the lowest empty state are means over any states that are degenerate with them. Those within 0.3 eV can differ, since a flatter band nearby can outweigh that state.", "The rest of the states lies in shells that aren't named, such as most elements' outer s, or in no orbital, as between the atoms.", "The remaining notes are on the crystal's structure and ground state.", "In a crystal of molecules, the gap in r²SCAN+rVV10 was typically 35 to 45% narrower than by G₀W₀ in our tests."], "caution": "Some of these results are doubtful; see the notes after them.", "structure": {"cell": {"a": 7.006, "b": 6.296, "c": 9.92, "beta": 92.01}, "sites": [["C", "2a", 0.1879, 0, 0.3668], ["C", "2a", 0.1916, 0.2293, 0.4128], ["C", "2a", 0.1965, 0.7497, 0.1679], ["C", "2a", 0.2026, 0.9795, 0.2149], ["C", "2a", 0.2216, 0.8778, 0.9254], ["C", "2a", 0.2306, 0.7147, 0.0205], ["C", "2a", 0.2544, 0.8399, 0.7898], ["C", "2a", 0.2744, 0.5106, 0.9752], ["C", "2a", 0.2948, 0.6349, 0.7468], ["C", "2a", 0.3053, 0.4696, 0.8405], ["H", "2a", 0.0701, 0.3169, 0.3688], ["H", "2a", 0.0575, 0.6814, 0.1924], ["H", "2a", 0.0562, 0.9239, 0.3979], ["H", "2a", 0.085, 0.0702, 0.1675], ["H", "2a", 0.1879, 0.2397, 0.5223], ["H", "2a", 0.189, 0.0383, 0.9568], ["H", "2a", 0.2484, 0.9686, 0.7168], ["H", "2a", 0.2864, 0.3817, 0.0478], ["H", "2a", 0.3024, 0.6579, 0.2272], ["H", "2a", 0.3219, 0.3082, 0.3813], ["H", "2a", 0.3217, 0.7141, 0.5553], ["H", "2a", 0.3357, 0.0546, 0.1847], ["H", "2a", 0.3421, 0.3113, 0.8068], ["H", "2a", 0.4612, 0.9515, 0.4188], ["O", "2a", 0.3266, 0.5872, 0.6158], ["O", "2a", 0.3388, 0.883, 0.4362]], "relaxed_in": "r²SCAN+rVV10", "starting_structure": "a measured one from the Crystallography Open Database"}, "values": {"filled_shells": {"C 2p": {"electrons_per_atom": 2.9, "centre_eV": -4.73, "lower_mark_eV": -9.0, "upper_mark_eV": -1.3}, "H 1s": {"electrons_per_atom": 0.7, "centre_eV": -5.47, "lower_mark_eV": -10.2, "upper_mark_eV": -2.6}, "O 2p": {"electrons_per_atom": 4.7, "centre_eV": -4.67, "lower_mark_eV": -9.4, "upper_mark_eV": -1.3}}, "shares_within_0.3_eV_of_the_valence_band_top_percent": {"C 2p": 75, "O 2p": 19, "H 1s": 4, "the rest": 1}, "shares_within_0.3_eV_of_the_conduction_band_bottom_percent": {"C 2p": 89, "H 1s": 2, "the rest": 9}, "shares_of_the_highest_filled_state_percent": {"C 2p": 75, "O 2p": 20, "H 1s": 4, "the rest": 1}, "shares_of_the_lowest_empty_state_percent": {"C 2p": 86, "H 1s": 4, "the rest": 10}}, "ground_state": {"method": "r²SCAN+rVV10", "program": "our DFT code", "energy_above_hull_meV_per_atom": 120, "magnetic_order": "none"}, "notes_on_the_results": {"notes": ["What a shell has below the lowest energy that is counted, as in the 2s bands of N, O and F, is left out, so its count can be short. That limit may run through a band here, so the marks and centres of H 1s may depend on it."]}, "run_times": {"this_property": ["Our DFT code, r²SCAN+rVV10 single point with density of states (52 atoms, 48 k-points, 432-point k-mesh for the density of states): 98 s on 16 vCPUs (AMD EPYC)."]}}